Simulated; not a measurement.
{"formula": "Y3ScS6", "space_group": "P2_1/m", "property": "refractive index and optical absorption", "method": {"name": "r²SCAN by independent particles, moved to HSE06's gap, without excitons, local fields, phonons or spin–orbit coupling", "program": "dft", "known_error": "In our tests on 54 crystals with direct gaps over 1.2 eV, it missed the refractive index measured below the gap by 3% on average, while Abbe numbers were about a quarter too high, and absorption near the edge was often only half the measured."}, "notes": ["The onsets share the error of HSE06's gap. In our tests on 150 semiconductors to which it gave 1 to 4 eV, HSE06 missed the measured gap by 0.3 eV on average, and was up to about 1 eV too narrow in ionic ones.", "The remaining notes are on the crystal's structure and ground state.", "The gap in r²SCAN is typically 20 to 30% too narrow, by our tests."], "caution": "Some of these results are doubtful; see the notes after them.", "values": {"refractive_index_at_long_wavelengths": 2.55, "electronic_permittivity": 6.5, "refractive_index_at_589_nm": 2.75, "refractive_index_at_589_nm_by_polarisation": {"at 9° from a": 2.74, "nearly perpendicular to the ab plane": 2.75, "along b": 2.77}, "birefringence_at_long_wavelengths": 0.013, "birefringence_at_589_nm": 0.029, "abbe_number": null, "onset_of_direct_absorption_at_1_per_μm_eV": 2.45, "onset_above_band_gap_eV": 0.61, "onset_of_direct_absorption_at_10_per_μm_eV": 3.45, "direct_absorption_at_589_nm_per_μm": 0.082, "efficiency_of_an_ideal_solar_cell_0.5_μm_thick_by_direct_absorption_percent": 11.3}, "structure": {"cell": {"a": 10.799, "b": 3.874, "c": 11.169, "beta": 108.26}, "sites": [["Y", "2e", 0.0471, 0.25, 0.1974], ["Y", "2e", 0.4388, 0.25, 0.3343], ["Y", "2e", 0.6845, 0.25, 0.0089], ["Sc", "2e", 0.1538, 0.25, 0.5825], ["S", "2e", 0.1107, 0.25, 0.9585], ["S", "2e", 0.3858, 0.25, 0.56], ["S", "2e", 0.4787, 0.25, 0.1131], ["S", "2e", 0.7447, 0.25, 0.7752], ["S", "2e", 0.8099, 0.25, 0.2633], ["S", "2e", 0.92, 0.25, 0.5908]], "relaxed_in": "r²SCAN", "starting_structure": "a guess, made by putting other elements into another crystal's structure, and relaxing or resizing it with learned potentials"}, "ground_state": {"method": "r²SCAN", "program": "dft", "energy_above_hull_meV_per_atom": 12, "magnetic_order": "none"}, "notes_on_the_results": {"notes": ["Every transition is moved up by 0.52 eV, which makes the least direct gap 1.85 eV, as in HSE06. That is also its band gap.", "The transition across r²SCAN's least direct gap, at Γ, is forbidden or nearly so: its Kane energy 2|p|²/m is under 0.01 eV. The first transition at that point whose mean Kane energy is 1 eV or more lies 1.40 eV higher.", "Direct absorption that is under 1 per μm, but can still matter in a thick piece, begins at the least direct gap of 1.85 eV.", "Some polarisation reaches 1 per μm at 2.31 eV, and at 2.50 eV all of them do, a spread of 0.19 eV. The first polarisation lies at 5° from c and the last along b, 90° apart.", "Up to 9 eV, the mean ε₂, smoothed, has a peak of 8.7 at 5.8 eV.", "Light of 589 nm lies above the direct gap, so the index there is the real part of a complex one, which we haven't tested and which can change fast with the wavelength. The mean index rises by 0.1932 from 656 to 486 nm, for an Abbe number of 9.1, which doesn't count, since the crystal absorbs at or near those wavelengths.", "Sunlight (AM1.5G) offers 18.4 mA/cm² above the band gap of 1.85 eV, of which a film 500 nm thick on a mirror, with no reflection at its front, absorbs 8.0. With only the radiative loss of a perfect absorber with that gap, a film's efficiency would be 11.3%."]}, "run_times": {"this_property": ["HSE06 single point with band energies (20 atoms, 48 k-points, bands at 2 k-points): 44 s on 32 vCPUs (AMD EPYC).", "r²SCAN single point with independent-particle optics, 2 runs (20 atoms, 48 k-points): 35 s (1 k-point for the optics, 69 empty bands) and 17 min (123 empty bands) on 4 vCPUs (AMD EPYC).", "Together these used 95 vCPU-minutes."]}}